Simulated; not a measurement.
{"formula": "Mg2Cd3Se5", "space_group": "I-4m2", "property": "point defect", "of": {"defect": "In on Cd's site", "site": ["Cd", "4e", 0, 0, 0.1984]}, "method": {"name": "r²SCAN+rVV10 supercell at one k-point, searched from several starting structures in PBEsol, corrected for its size, and set against HSE06's band edges", "program": "VASP 6.6.1, with our DFT code for the band edges and the permittivity, and pydefect 0.10.1 for the correction"}, "notes": ["Only the nearest neighbours are listed, so longer bonds may be left out.", "The remaining notes are on the crystal's structure and ground state.", "The gap in r²SCAN+rVV10 is typically 20 to 30% too narrow, by our tests."], "caution": "Some of these results are doubtful; see the notes after them.", "values": {"host_band_gap_eV": 2.25, "stable_charges": [1, 0], "transition_levels": [{"charges": "+1/0", "above_valence_band_eV": 2.22, "below_conduction_band_eV": 0.03, "kind": "shallow donor"}], "formation_energy_with_fermi_level_at_valence_band_top_eV": {"+1": -1.47, "0": 0.75}, "formation_energy_with_fermi_level_in_mid_gap_eV": -0.34, "growth_for_these_energies": {"favours_the_defect": "most", "chemical_potentials_from_elements_at_0_K_eV": {"In": 0.0, "Cd": -0.14}, "in_equilibrium_with": ["the phases into which the crystal would decompose, in its place", "solid CdSe from the Materials Project", "solid InSe from the Materials Project"]}}, "structure": {"cell": {"a": 4.272, "c": 30.034}, "sites": [["Mg", "4e", 0, 0, 0.4008], ["Cd", "2a", 0, 0, 0], ["Cd", "4e", 0, 0, 0.1984], ["Se", "2c", 0, 0.5, 0.25], ["Se", "4f", 0, 0.5, 0.0518], ["Se", "4f", 0, 0.5, 0.6466]], "relaxed_in": "r²SCAN+rVV10", "starting_structure": "a calculated one, made by putting other elements into a structure from the Materials Project or the Crystallography Open Database and relaxing it with the learned potential PET-OMat"}, "ground_state": {"method": "r²SCAN+rVV10", "program": "our DFT code", "energy_above_hull_meV_per_atom": 12, "magnetic_order": "none"}, "notes_on_the_results": {"notes": ["Charges from +1 to −1 were calculated, in a supercell of 50 atoms whose images lie 9.6 Å apart. There, at one mean-value k-point, away from Γ, VASP relaxed ten defect structures with PBEsol, and then, with r²SCAN+rVV10, the best at each charge that the defect held. A relaxation stops, often at its first step in the second functional, once it is predicted to gain under 4 meV more in the first or 8 meV in the second, and that gain is counted. One that runs out of steps may have up to 50 meV left. The size correction (after Kumagai and Oba) uses a static permittivity of 8.2 to 8.4 by axis. Of two sites it is on the one that is lowest at a charge of +1, by 0.04 eV in PBEsol. Its other charges were started only there, and on another site its levels may differ.", "Aligned by the mean electrostatic potential, HSE06's valence-band top lies 0.30 eV below r²SCAN+rVV10's, and its conduction-band bottom 0.19 eV above r²SCAN+rVV10's, whose gap is 1.77 eV with the supercell's settings. Unless it is said below, a deep level stays put while those edges move, so its depth changes by that edge's shift.", "The level (+1/0) is shallow: no deeper state of its electron was found by a search that began in PBEsol, and a hydrogen-like model with a calculated band mass of 0.16 free-electron masses binds it by roughly 0.032 eV.", "At a charge of +1, it has 4 Se at 2.59 Å, where Cd had 4 Se at 2.64 Å.", "These energies put the crystal 12 meV per atom above its competing phases of other formulas, which is within the functional's error, so it is taken as level with them, which narrows the chemical potentials' range or fixes them.", "With the Fermi level at the valence-band top, the formation energy is 3.73 eV at a charge of −1. By these runs that charge is never stable, and in a larger cell the defect may not keep it.", "With the Fermi level less than 1.47 eV above the valence-band top its energy is below zero, so it would form until it had pushed the Fermi level back."], "on_the_method": {"known_error": "Twenty donors' levels were 0.15 eV from measured ones on average, but the seven deeper than 0.1 eV were 0.4 off and the worst 1.4; formation energies were 0.5 eV off for Schottky and Frenkel pairs, nearly all in halides, and a like calculation of neutral oxygen vacancies was 0.8 eV off."}}, "run_times": {"this_property": ["Our DFT code, r²SCAN single point, 2 runs (10 atoms): 13 s (49 k-points) and 19 s (144 k-points) on 4 vCPUs (AMD EPYC).", "Our DFT code, r²SCAN single point with band energies, 2 runs (10 atoms, 49 k-points): 12 s (bands at 3 k-points) and 20 s (bands at 33 k-points) on 4 vCPUs (AMD EPYC).", "Our DFT code, HSE06 single point (10 atoms, 49 k-points): 53 s on 16 vCPUs (AMD EPYC).", "Our DFT code, r²SCAN single point with band energies (10 atoms, 81 k-points, bands at 4 k-points): 10 s on 4 vCPUs (Intel Xeon 6975P-C).", "Our DFT code, r²SCAN DFPT Γ-point phonons, permittivity and Born charges with their ground state (10 atoms, 81 k-points, further k-points of its own for the field's response): 3.2 min on 4 vCPUs (Intel Xeon 6975P-C).", "pydefect, finite-size charge corrections, 15 runs: 2 to 3 s each on 4 vCPUs (AMD EPYC), summing to 40 s.", "Its runs, timed or not, include those on the perfect crystal, and any on an element, but not those behind its hull of competing phases."]}}